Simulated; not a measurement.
{"subject": "Segregation of Pd to the coincidence interface of Rh(111) with β-Si3N4(0001)", "series": ["Guests at the coincidence interface of Rh(111) with β-Si3N4(0001), in which the guest changes", "Pd at the interfaces of Rh (fcc), in which the other material or the faces that meet changes"], "method": "Plane-wave PAW r²SCAN, at a cutoff of 510 eV, with no spin–orbit coupling, zero-point energy or entropy. The periodic cell has 293 sites and one guest for every 1.56 nm² of the interface, 13.4 Å from its images. Its size is fixed, and its second interface, whose atoms are held, is 10.7 Å away across the Rh. The learned potential PET-MAD proposed forms at the interface from 33 starts. r²SCAN relaxed 7 of those forms, mostly the likeliest to be lowest. The perfect crystal, in a cell of 108 sites, was searched likewise. The starts had the guest both on sites and in holes, and an atom that it replaces goes to the perfect crystal. A guest beside a vacancy wasn't tried, and a large one may lie lower there. Nor was it tried on the sites of the Si3N4 or inside that, where it may lie lower. Relaxations ran to 0.015 eV/Å, looser than the program's default, on 2 k-points with a Gaussian smearing of 0.25 eV. Each energy is a single point on 19 k-points, at a smearing of 0.15 eV, with a search for lower electronic states, extrapolated to no smearing. In those the program solves a few k-points and interpolates to the rest, which isn't its default, and the search's trials take a coarser mesh. The other cells' meshes are about as dense. The other methods are such single points on r²SCAN's lowest structures, scaled to their own volume of Rh: PBEsol (480 eV, lengths × 0.9943) and RPBE (480 eV, lengths × 1.0142). Neighbours are an element's atoms up to 1.25 times as far as its nearest. A segregation energy is a form's energy less that of the guest's lowest form in the perfect crystal, so a negative one means that the interface binds it. Whether the guest would dissolve or precipitate isn't tested.", "known_errors": "In our tests on 6 cases at interfaces, twice the area moved the lowest segregation energy by 0.04 eV on average (8% of the mean size, and at most 0.11 eV), and the change in the work of separation by 0.07 eV on average (8% of the mean size, and at most 0.18 eV). Harder searches on other potentials found a form over 0.05 eV lower, in the bulk or at the interface, in none of 20 random cases, and on the faces in 4 of 20. None of those tests had a compound wire or SiO2. ", "lab_check": "Too few measurements could be compared to pass or fail our segregation energies at interfaces. Against the only one, a loosely measured enthalpy at Al's interface with Al₂O₃, r²SCAN bound the guest too weakly, by 57% of the measured size.", "clean_interface": {"method": "r²SCAN", "surface_cells_of_wire_and_partner": [25, 3], "angle_between_their_shortest_lattice_vectors_deg": 30.0, "wire_strain_percent": 0, "partner_principal_strains_percent": [2.0, 2.0], "wire_thickness_A": 10.7, "partner_thickness_A": 12.0, "wire_atoms_in_a_full_layer": 25, "wire_atoms_added_at_the_interface": 0, "wires_outer_layers": [{"atoms": 25, "spacing_from_the_partners_first_layer_A": 1.95}], "pairs_across_the_interface": {"Rh-N": {"shortest_A": 2.08, "within_2.56_A": {"pairs_per_nm2": 11.5, "mean_A": 2.2}}, "Rh-Si": {"shortest_A": 2.26, "within_3.04_A": {"pairs_per_nm2": 19.2, "mean_A": 2.67}}}, "work_of_separation_J_m2": 2.5, "work_of_parting_one_layer_within_the_wire_J_m2": 3.88, "found_by": "learned potentials' searches over translations and the number of the wire's atoms, with the lowest forms relaxed in r²SCAN. The orientation and termination were chosen, and the interface was kept sharp."}, "in_the_perfect_crystal": [{"form": "in place of Rh", "r²SCAN": {"site_without_the_guest": {"neighbours": "12 Rh at a mean 2.69 Å", "Voronoi_volume_A3": 13.7}, "guest_to_neighbours_A": {"Rh": [2.71, 2.71, 2.71, 2.71, 2.71, 2.71, 2.71, 2.71, 2.71, 2.71, 2.71, 2.71]}, "guest_Voronoi_volume_A3": 14.0, "largest_move_of_the_host_A": 0.02, "guest_Bader_charge_e": -0.09, "guest_Hirshfeld_moment_muB": 0.0}, "PBEsol": {"guest_Hirshfeld_moment_muB": 0.0}, "RPBE": {"guest_Hirshfeld_moment_muB": 0.0}}], "at_the_interface": [{"form": "in place of Rh, 1.0 Å from the plane (the roomiest site)", "such_places_per_nm2": 1.92, "r²SCAN": {"site_without_the_guest": {"neighbours": "9 Rh at a mean 2.67 Å, 2 Si at a mean 3.23 Å and 5 N at a mean 3.43 Å", "Voronoi_volume_A3": 15.2}, "guest_to_neighbours_A": {"Rh": [2.64, 2.65, 2.72, 2.73, 2.74, 2.74, 2.79, 2.81, 2.82], "Si": [2.81, 3.39], "N": [2.95, 2.96, 3.5, 3.5, 3.67]}, "guest_Voronoi_volume_A3": 15.5, "largest_move_of_the_host_A": 0.04, "guest_Bader_charge_e": -0.05, "guest_Hirshfeld_moment_muB": 0.0, "segregation_energy_eV": -0.51}, "PBEsol": {"guest_Hirshfeld_moment_muB": 0.0}, "RPBE": {"guest_Hirshfeld_moment_muB": 0.0}}, {"form": "in place of Rh, 0.9 Å from the plane", "such_places_per_nm2": 1.92, "r²SCAN": {"site_without_the_guest": {"neighbours": "1 N at a mean 2.47 Å, 1 Si at a mean 2.49 Å and 9 Rh at a mean 2.71 Å", "Voronoi_volume_A3": 15.0}, "guest_to_neighbours_A": {"Si": [2.51], "Rh": [2.62, 2.68, 2.7, 2.71, 2.73, 2.78, 2.8, 2.8, 2.82], "N": [2.64, 3.25]}, "guest_Voronoi_volume_A3": 15.7, "largest_move_of_the_host_A": 0.16, "guest_Bader_charge_e": -0.11, "guest_Hirshfeld_moment_muB": 0.0, "segregation_energy_eV": -0.4}}, {"form": "in place of Rh, 1.1 Å from the plane", "such_places_per_nm2": 0.64, "r²SCAN": {"site_without_the_guest": {"neighbours": "9 Rh at a mean 2.64 Å and 4 N at a mean 3.22 Å", "Voronoi_volume_A3": 15.1}, "guest_to_neighbours_A": {"Rh": [2.57, 2.57, 2.57, 2.72, 2.73, 2.73, 2.76, 2.76, 2.76], "N": [3.14, 3.15, 3.15, 3.2]}, "guest_Voronoi_volume_A3": 15.5, "largest_move_of_the_host_A": 0.03, "guest_Bader_charge_e": -0.02, "guest_Hirshfeld_moment_muB": 0.0, "segregation_energy_eV": -0.38}}, {"form": "in place of Rh, 0.8 Å from the plane", "such_places_per_nm2": 1.92, "r²SCAN": {"site_without_the_guest": {"neighbours": "2 N at a mean 2.55 Å, 2 Si at a mean 2.60 Å and 9 Rh at a mean 2.74 Å", "Voronoi_volume_A3": 13.5}, "guest_to_neighbours_A": {"Si": [2.43, 2.88], "N": [2.55, 2.77], "Rh": [2.59, 2.66, 2.66, 2.69, 2.7, 2.74, 2.8, 2.9, 2.92]}, "guest_Voronoi_volume_A3": 14.0, "largest_move_of_the_host_A": 0.14, "guest_Bader_charge_e": -0.18, "guest_Hirshfeld_moment_muB": 0.0, "segregation_energy_eV": -0.22}}, {"form": "in place of Rh, 1.2 Å from the plane", "such_places_per_nm2": 1.92, "r²SCAN": {"site_without_the_guest": {"neighbours": "1 Si at a mean 2.26 Å, 9 Rh at a mean 2.66 Å and 5 N at a mean 3.38 Å", "Voronoi_volume_A3": 13.5}, "guest_to_neighbours_A": {"Si": [2.24], "Rh": [2.62, 2.65, 2.66, 2.68, 2.68, 2.69, 2.69, 2.71, 2.92], "N": [3.01, 3.2, 3.2, 3.54, 3.72]}, "guest_Voronoi_volume_A3": 14.0, "largest_move_of_the_host_A": 0.04, "guest_Bader_charge_e": -0.6, "guest_Hirshfeld_moment_muB": 0.0, "segregation_energy_eV": -0.17}}, {"form": "in place of Rh, 3.2 Å from the plane", "such_places_per_nm2": 1.92, "r²SCAN": {"site_without_the_guest": {"neighbours": "12 Rh at a mean 2.69 Å", "Voronoi_volume_A3": 13.8}, "guest_to_neighbours_A": {"Rh": [2.59, 2.66, 2.67, 2.68, 2.7, 2.71, 2.71, 2.72, 2.73, 2.77, 2.82, 2.82]}, "guest_Voronoi_volume_A3": 14.1, "largest_move_of_the_host_A": 0.05, "guest_Bader_charge_e": -0.09, "guest_Hirshfeld_moment_muB": 0.0, "segregation_energy_eV": -0.06}}, {"form": "in place of Rh, 1.0 Å from the plane (the tightest site)", "such_places_per_nm2": 1.92, "r²SCAN": {"site_without_the_guest": {"neighbours": "1 N at a mean 2.08 Å, 1 Si at a mean 2.40 Å and 9 Rh at a mean 2.69 Å", "Voronoi_volume_A3": 12.8}, "guest_to_neighbours_A": {"N": [2.1], "Si": [2.39], "Rh": [2.64, 2.64, 2.65, 2.67, 2.68, 2.74, 2.74, 2.79, 2.85]}, "guest_Voronoi_volume_A3": 13.1, "largest_move_of_the_host_A": 0.06, "guest_Bader_charge_e": -0.03, "guest_Hirshfeld_moment_muB": 0.0, "segregation_energy_eV": 0.06}}], "lowest_form": {"segregation_energy_eV": {"r²SCAN": -0.51, "PBEsol": -0.51, "RPBE": -0.47}, "agreement": "The methods agree on the sign. In r²SCAN, PBEsol and RPBE the interface binds the guest. They span 0.04 eV, or 8% of the largest."}, "cohesion": {"method": "The cell is parted between its two materials by 13 Å of vacuum, with a dipole correction, and relaxed. The change in the work of separation is the guest's energy on the faces less that in its lowest form at the interface (Rice and Wang's measure), so a positive one strengthens it and a negative one embrittles it. This is ideal brittle parting, with no plasticity, and it matters only as far as the guest gathers there. r²SCAN relaxed 5 of the potential's forms on the faces. The two materials stay joined at the cell's second interface.", "lab_check": "This sort missed its lab check, of the sign of a guest's effect on adhesion. With the guest in the lowest form that counted on either face, r²SCAN (in some cases r²SCAN+rVV10) had the right sign in 12 of 13 cases where it lowers a measured adhesion, and in 6 of 11 where it raises one (3 of 11 before we found values on oxides' faces unsound, and stopped counting them). With the guest kept on the wire's face those were 9 of 13 and 9 of 11. Most of the measurements are loose, and a bare face can be far more reactive than a real one.", "doubts": ["Some of these results are doubtful; see the notes after them."], "with_the_guest_on_the_face_of_the_wire": {"form": "in place of Rh, in the outermost plane of the face of Rh", "r²SCAN": {"site_without_the_guest": {"neighbours": "9 Rh at a mean 2.67 Å"}, "guest_to_neighbours_A": {"Rh": [2.71, 2.71, 2.71, 2.71, 2.72, 2.72, 2.76, 2.77, 2.77]}, "largest_move_of_the_host_A": 0.03, "guest_Bader_charge_e": -0.13, "guest_Hirshfeld_moment_muB": 0.1, "change_in_work_function_eV": 0.0, "segregation_energy_eV": -0.45}, "PBEsol": {"guest_Hirshfeld_moment_muB": 0.0}, "RPBE": {"guest_Hirshfeld_moment_muB": 0.0}, "change_in_work_of_separation_eV_per_guest": {"r²SCAN": 0.06, "PBEsol": 0.08, "RPBE": 0.03}, "at_this_coverage": {"r²SCAN": {"J_m2": 0.01, "percent_of_the_clean_work": 0.2}}, "agreement": "In r²SCAN and PBEsol it raises the work of separation of the interface. In RPBE the value is within 0.05 eV of zero. They span 0.05 eV, or 62% of the largest."}, "with_the_guest_on_the_face_of_the_other_material": {"form": "added, 0.2 Å beyond the outermost plane of the face of Si3N4", "r²SCAN": {"guest_to_neighbours_A": {"N": [2.2, 2.35, 2.55], "Si": [2.47, 2.53]}, "largest_move_of_the_host_A": 0.31, "guest_Bader_charge_e": 0.14, "guest_Hirshfeld_moment_muB": 0.0, "change_in_work_function_eV": -0.05, "segregation_energy_eV": -0.07}, "PBEsol": {"guest_Hirshfeld_moment_muB": 0.0}, "RPBE": {"guest_Hirshfeld_moment_muB": 0.0}, "change_in_work_of_separation_eV_per_guest": {"r²SCAN": 0.44, "PBEsol": 0.35, "RPBE": 0.48}, "at_this_coverage": {"r²SCAN": {"J_m2": 0.05, "percent_of_the_clean_work": 1.8}}, "agreement": "The methods agree on the sign. In r²SCAN, PBEsol and RPBE it raises the work of this parting, which isn't the easiest. They span 0.13 eV, or 27% of the largest."}, "notes_on_the_results": {"doubts": ["In r²SCAN, on the faces, the cell without the guest is magnetic, which may be an artefact.", "So its faces are metastable, and the value of a guest that disturbs them is unsure by up to about 0.7 eV.", "The bare Si3N4 is rough and soft. "]}}, "structure": {"about": "The lowest form at the interface, relaxed in r²SCAN, in Å, from the guest outwards. The interface is normal to z.", "cell": [[13.437, 0.0, 0.0], [-6.718, 11.637, 0.0], [0.0, 0.0, 22.73]], "atoms": "Pd 0.00 0.00 0.00; Rh 1.27 -2.31 -0.13; Rh -1.17 2.38 -0.12; Rh -1.38 -2.34 -0.06; Rh -2.72 0.12 -0.20; Rh 1.45 2.32 -0.16; Rh 2.74 -0.09 -0.16; Rh -1.30 0.78 -2.34; Rh -0.01 -1.59 -2.32; Si -1.98 -0.80 1.83; Rh 1.38 0.73 -2.35; N 1.30 -1.84 1.90; N -0.80 2.12 1.90; Si 0.73 -0.89 3.18; N 1.39 0.74 3.12; N -1.02 -0.75 3.26; N -3.09 0.60 1.89; Si 0.31 2.13 3.19; Rh 0.08 3.10 -2.29; Rh -2.67 -1.57 -2.31; Si -2.49 2.30 1.88; Rh 2.69 -1.61 -2.33; N -3.02 -2.18 1.80; Si 1.98 -3.40 1.88; N 3.66 1.95 1.90; Si 3.13 0.98 3.19; Rh 4.07 2.14 -0.13; Rh -2.65 3.08 -2.21; Rh -4.01 -2.34 -0.02; Rh 0.12 4.66 -0.03; Rh 3.96 -2.50 -0.19; Rh -0.04 -4.69 0.01; Rh -4.02 2.44 0.02; Rh 1.37 -3.94 -2.22; Rh 2.76 3.04 -2.33; Rh -1.28 -3.90 -2.36; Rh 4.09 0.68 -2.30; Rh -4.02 0.76 -2.40; Rh -1.31 -0.81 -4.49; Rh 0.05 1.52 -4.53; Rh 1.37 -0.82 -4.53; Si 4.41 -1.41 1.84; N 1.31 3.57 3.27; Si 1.74 4.43 1.84; N 3.88 -0.60 3.26; N 1.17 -1.72 4.68; Si -2.04 -0.69 4.69; N -0.64 2.16 4.68; N 3.75 -3.07 1.89; Si -4.87 0.47 1.83; Rh -2.59 4.68 0.02; Rh -2.67 -4.63 -0.31; Rh -5.37 -0.09 -0.31; Rh 5.42 -0.12 -0.05; Rh -2.62 1.53 -4.51; Rh 2.91 4.58 -0.19; N -2.94 3.21 3.28; Rh 2.62 -4.80 0.03; Rh 0.05 -3.13 -4.51; Rh 2.74 1.50 -4.53; N 1.41 -4.24 3.28; N -3.08 0.74 4.66; Si -3.59 -2.97 3.22; Si -2.38 2.35 4.70; N -0.71 -5.63 1.79; N -3.08 -2.11 4.67; Rh -1.30 5.37 -2.35; Si 4.68 3.32 1.88; Rh 1.42 5.41 -2.31; Rh -1.29 3.83 -4.51; Si 1.87 -3.33 4.69; Rh -5.33 -1.64 -2.36; Rh -4.03 -3.89 -2.36; Rh 1.39 3.85 -4.50; Rh -3.98 -0.82 -4.53; Rh 5.41 -1.63 -2.31; Rh -2.64 -3.15 -4.53; Rh 2.71 -3.13 -4.50; Rh 4.08 -0.82 -4.50; N -5.49 2.10 1.79; Si -2.43 -5.34 1.83; N 3.51 4.69 1.89; Rh 4.07 -3.96 -2.39; N 3.63 1.78 4.68; Si 0.68 -0.87 6.11; N -1.07 -0.70 6.13; N -5.33 -0.32 3.29; N 1.39 0.74 6.10; N -2.89 -4.55 3.29; Si 0.34 -5.63 3.19; Si 0.35 2.16 6.11; Si 4.34 -1.52 4.69; Rh -5.34 3.06 -2.32; N 6.12 -1.63 1.80; N 3.62 -3.13 4.66; Rh 0.03 -0.05 -6.69; Si 1.87 4.42 4.69; N -3.08 5.74 1.79; Si -4.83 0.55 4.70; Si -3.61 4.83 3.19; Si 4.75 -4.55 1.82; Si 3.13 0.93 6.11; Rh -6.63 2.21 0.02; Rh -5.33 4.61 -0.20; Rh -3.98 5.38 -2.33; Rh -3.98 3.82 -4.48; Rh -6.70 0.75 -2.36; Rh 6.74 -2.40 -0.02; Rh 4.07 3.81 -4.50; Rh -5.35 1.53 -4.54; Rh -2.62 -0.03 -6.69; Rh 1.40 -5.45 -4.48; Rh 5.40 1.52 -4.51; Rh 1.38 2.30 -6.69; Rh -1.30 -2.38 -6.69; Rh -1.28 -5.46 -4.54; Rh 2.74 -0.04 -6.69; Rh 5.49 -4.70 -0.31; N 1.37 3.59 6.14; N 3.87 -0.67 6.13; Rh -1.28 2.27 -6.80; N -0.63 -5.59 4.66; Rh 1.40 -2.34 -6.80; Si 4.67 3.19 4.70; Si -6.01 3.02 3.19; N -2.86 3.21 6.13; N 3.62 4.61 4.67; N 1.37 -4.17 6.13; Si -2.38 -5.42 4.70; N -5.56 2.16 4.66; Si -3.58 -2.95 6.12; N -5.33 4.62 3.10; Rh 5.42 -3.14 -4.53; N 1.15 -1.73 7.56; N 6.09 -1.71 4.67; Si -2.05 -0.68 7.58; N -0.63 2.18 7.56; N -3.08 5.65 4.66; Si 7.09 -1.72 3.22; N 5.66 -4.55 3.29; Si 4.66 -4.55 4.70; Rh -3.94 2.29 -6.66; Rh 0.03 4.63 -6.68; N -5.34 -0.29 6.14; N -2.86 -4.56 6.14; Rh -3.95 -2.38 -6.74; Rh 4.06 -2.35 -6.69; Rh 6.76 -0.81 -4.52; Rh 0.03 -4.67 -6.72; Rh 6.80 -3.89 -2.36; Rh 4.07 -5.49 -4.54; Rh 4.05 2.29 -6.80; N -3.09 0.74 7.60; Si -2.38 2.35 7.57; Si 0.35 -5.60 6.10; N -3.07 -2.11 7.56; Si 1.88 -3.33 7.57; Si -3.58 4.81 6.10; Rh -5.33 -0.02 -6.70; Rh 2.73 4.60 -6.69; Rh 2.71 -4.65 -6.66; Rh -2.62 4.62 -6.73; N 3.64 1.77 7.56; Rh -2.63 -4.71 -6.70; Rh 5.43 -0.03 -6.68; Rh -8.00 3.06 -2.22; Si 4.33 -1.53 7.58; Rh -6.67 5.40 -2.33; Rh -6.70 3.84 -4.48; Rh 1.39 0.74 -8.81; Si 1.88 4.43 7.58; N 3.63 -3.14 7.60; N -7.74 3.25 3.28; Si -4.84 0.54 7.60; Rh 0.05 -1.68 -8.87; Si 0.67 -0.87 8.99; Rh -7.87 4.56 0.02; Si -6.04 3.01 6.10; N -1.08 -0.68 9.03; N 1.39 0.74 9.02; Rh -1.28 0.72 -9.09; Si 0.36 2.16 8.99; N 8.11 -3.14 3.17; N -5.33 4.62 6.09; Si 7.38 -4.73 3.22; Rh 8.14 -4.69 -0.03; Rh -0.04 3.12 -8.87; N -0.63 -5.58 7.55; Si 4.67 3.20 7.57; Si 7.07 -1.72 6.12; N 5.64 -4.57 6.14; Rh -2.62 -1.63 -9.00; Si 3.14 0.92 8.99; N 3.63 4.62 7.60; Rh 2.74 -1.56 -9.09; Si -2.38 -5.40 7.60; N -5.57 2.15 7.55; Rh -5.33 4.61 -6.62; Rh -3.92 0.77 -8.83; Rh -6.69 2.27 -6.73; N 7.78 -5.62 1.79; Rh 6.75 -5.47 -4.53; Rh 5.40 -4.70 -6.70; N 1.39 3.58 9.03; Rh -2.65 3.04 -8.95; Rh 6.76 -2.33 -6.74; Rh 4.16 0.79 -8.87; Rh 8.10 -3.14 -4.61; N 3.85 -0.69 9.03; N 6.09 -1.70 7.56; Rh 1.41 -3.91 -8.95; N -3.07 5.65 7.55; Rh 2.70 3.07 -9.09; N -2.86 3.20 9.00; Si 4.67 -4.56 7.60; N 1.38 -4.17 9.00; Rh -1.36 -4.01 -9.12; Si -3.58 -2.94 9.00; Rh -5.21 -1.49 -8.84; N -7.79 3.18 6.13; Rh 4.02 -3.87 -8.83; Rh -3.96 -4.06 -8.84; N -5.35 -0.30 9.04; N -2.86 -4.54 9.04; Rh 1.33 5.40 -9.00; Si 0.35 -5.59 8.99; N 1.18 -1.74 10.41; N 8.11 -3.14 6.11; Rh 5.45 -1.54 -9.00; N -0.66 2.16 10.41; Rh -5.30 3.06 -8.77; Si 7.40 -4.75 6.12; Si -2.05 -0.64 10.51; N 7.87 -5.60 4.67; Rh -1.35 5.50 -9.12; Si -3.58 4.81 8.99; N -1.02 -0.59 -10.80; Si 0.72 -0.90 -10.89; Si -2.41 2.34 10.47; Rh -9.32 5.40 -2.39; N -3.10 -2.03 10.41; N 1.39 0.74 -10.93; N -3.12 0.74 10.58; Rh -3.99 5.43 -8.77; Si 0.30 2.13 -10.89; Si 1.90 -3.34 10.47; N 3.64 1.80 10.41; Si -6.05 3.01 8.99; Rh -6.56 0.74 -9.12; Si 3.14 0.98 -10.89; Rh -8.04 4.58 -6.66; N -5.33 4.62 9.00; N 1.44 3.49 -10.80; N 3.75 -0.68 -10.80; Si 4.30 -1.55 10.51; Rh 8.08 -4.71 -6.74; Si 1.91 4.41 10.51; Si 7.06 -1.73 9.00; N 5.66 -4.58 9.04; Si -4.87 0.53 10.52; N 3.65 -3.16 10.58; Rh 6.62 -3.86 -8.84; Si -3.53 -2.81 -10.85; N -2.87 3.27 -10.94; N 1.32 -4.22 -10.94; Rh 9.44 -5.47 -4.52; N -0.66 -5.60 10.40; Si 4.67 3.23 10.47; N -2.71 -4.36 -10.80; N -5.53 2.14 10.40; Si -2.38 -5.38 10.52; N 3.64 4.65 10.58; N 6.03 -1.76 10.41; N -5.58 -0.26 -10.80; N -3.08 5.69 10.40; Si 0.33 -5.58 -10.92; N 7.87 -5.61 7.56; Rh -6.70 5.38 -8.77; N -7.80 3.19 9.00; Si 4.69 -4.58 10.52; Rh -8.04 3.08 -8.95; Si -3.56 4.81 -10.92; N 8.11 -3.14 9.02; Si 7.41 -4.75 9.00; Si -6.05 2.99 -10.92; Si 6.92 -1.75 -10.85; N -5.33 4.62 -11.02; N 5.74 -4.80 -10.80; N -7.72 3.16 -10.94; Rh -9.37 5.32 -8.83; N 8.11 -3.14 -10.94; Si 7.49 -4.86 -10.85; N 7.95 -5.63 10.41"}, "run_times": ["relaxations with the learned potential PET-MAD, which propose the guest's sites, 3 runs (108 to 293 atoms): 128 to 469 s each on 16 vCPUs (AMD EPYC, Intel Xeon).", "r²SCAN relaxation, 3 runs (108 to 109 atoms): 135 to 272 s each on 8 vCPUs (AMD EPYC, AMD EPYC 9755).", "r²SCAN single point, with a search for lower electronic states, in the DFT code, 3 runs (108 to 293 atoms): 35 to 326 s each on one H200.", "r²SCAN single point, with a search for lower electronic states, in the DFT code (108 atoms): 534 s on 16 vCPUs (Intel Xeon).", "PBEsol stresses of the perfect crystal, for its lattice, in the DFT code (1 atoms): 6 s on 16 vCPUs (AMD EPYC).", "PBEsol single point, with a search for lower electronic states, in the DFT code (108 atoms): 232 s on 16 vCPUs (Intel Xeon).", "PBEsol single point, with a search for lower electronic states, in the DFT code, 4 runs (108 to 294 atoms): 25 to 88 s each on one H100.", "RPBE stresses of the perfect crystal, for its lattice, in the DFT code (1 atoms): 5 s on 16 vCPUs (AMD EPYC).", "RPBE single point, with a search for lower electronic states, in the DFT code (108 atoms): 216 s on 16 vCPUs (Intel Xeon).", "RPBE single point, with a search for lower electronic states, in the DFT code, 3 runs (108 to 293 atoms): 24 to 97 s each on one H200.", "r²SCAN relaxation, 12 runs (293 atoms): 224 to 502 s each on 16 vCPUs (AMD EPYC, Intel Xeon).", "r²SCAN single point, with a search for lower electronic states, in the DFT code, 7 runs (293 atoms): 1,845 to 5,363 s each on 32 vCPUs (AMD EPYC, Intel Xeon).", "PBEsol single point, with a search for lower electronic states, in the DFT code, 2 runs (293 atoms): 42 to 79 s each on one H200.", "RPBE single point, with a search for lower electronic states, in the DFT code, 3 runs (293 to 294 atoms): 55 to 85 s each on one H100.", "r²SCAN relaxation (294 atoms): 488 s on 32 vCPUs (Intel Xeon 6975P-C).", "r²SCAN relaxation, 3 runs (293 to 294 atoms): 19 to 39 s each on one H100.", "r²SCAN single point, with a search for lower electronic states, in the DFT code, 2 runs (293 to 294 atoms): 276 to 304 s each on one H100."]}